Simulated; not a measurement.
{"formula": "Ba(OCN)I", "space_group": "Pnma", "property": "refractive index and optical absorption", "method": {"name": "r²SCAN by independent particles, moved to HSE06's gap, without excitons, local fields, phonons or spin–orbit coupling", "program": "dft", "known_error": "In our tests on 54 crystals with direct gaps over 1.2 eV, it missed the refractive index measured below the gap by 3% on average, while Abbe numbers were about a quarter too high, and absorption near the edge was often only half the measured."}, "notes": ["Local fields, which are strong in a molecule or a molecular ion, would lower the index most along its bonds, and can halve the birefringence, though they hardly changed a carbonate's. If p, d or f levels of I form a band edge, spin–orbit coupling mixes them, which can brighten a weak or forbidden transition, though not one that parity forbids, and can shrink the spread between polarisations.", "The remaining notes are on the crystal's structure and ground state.", "The gap in r²SCAN is typically 20 to 30% too narrow, by our tests.", "With spin–orbit coupling a gap in r²SCAN is usually too narrow, so it needn't be nearer the real one than the gap without."], "caution": "Some of these results are doubtful; see the notes after them.", "structure": {"cell": {"a": 8.58, "b": 4.652, "c": 11.952}, "sites": [["Ba", "4c", 0.2375, 0.25, 0.1517], ["C", "4c", 0.1174, 0.25, 0.4489], ["O", "4c", 0.069, 0.25, 0.3538], ["N", "4c", 0.1627, 0.25, 0.5427], ["I", "4c", 0.0904, 0.25, 0.8567]], "relaxed_in": "r²SCAN", "starting_structure": "a calculated one from the Open Quantum Materials Database"}, "values": {"refractive_index_at_long_wavelengths": 1.86, "electronic_permittivity": 3.44, "refractive_index_at_589_nm": 1.9, "refractive_index_at_589_nm_by_polarisation": {"along a": 1.84, "along b": 1.84, "along c": 2.01}, "birefringence_at_long_wavelengths": 0.161, "birefringence_at_589_nm": 0.17, "abbe_number": 31, "onset_of_direct_absorption_at_1_per_μm_eV": 5.78, "onset_above_band_gap_eV": 0.12, "onset_of_direct_absorption_at_10_per_μm_eV": 5.97, "direct_absorption_at_589_nm_per_μm": 0, "efficiency_of_an_ideal_solar_cell_0.5_μm_thick_by_direct_absorption_percent": 0.0}, "ground_state": {"method": "r²SCAN", "program": "dft", "energy_above_hull_meV_per_atom": 45, "magnetic_order": "none"}, "notes_on_the_results": {"notes": ["Every transition is moved up by 0.56 eV, which makes the least direct gap 5.67 eV, as in HSE06. That is also its band gap, to within 0.02 eV.", "The transition across r²SCAN's least direct gap, at Γ, is forbidden or nearly so: its Kane energy 2|p|²/m is under 0.01 eV. The first transition at that point whose mean Kane energy is 1 eV or more lies 0.16 eV higher.", "Some polarisation reaches 1 per μm at 5.76 eV, and at 5.94 eV all of them do, a spread of 0.19 eV. By axis, it is first reached at 5.94 eV along a, 5.76 eV along b and 5.86 eV along c.", "Up to 13 eV, the mean ε₂, smoothed, has a peak of 7.1 at 6.9 eV.", "Spin–orbit coupling, which is left out, narrows the least direct gap by 0.32 eV, and may move the onsets by as much.", "The onsets share the error of HSE06's gap. In our tests on crystals other than halides to which it gave 4 to 6 eV, HSE06 missed 14 measured band gaps by 0.4 eV on average, nearly always too narrow, and 28 edges of absorption by as much, either way."]}, "run_times": {"this_property": ["HSE06 single point with band energies (20 atoms, 18 k-points, bands at 8 k-points): 38 s on 16 vCPUs (AMD EPYC).", "r²SCAN single point with independent-particle optics, 2 runs (20 atoms, 36 k-points): 29 s (1 k-point for the optics, 70 empty bands) and 11 min (108 empty bands) on 4 vCPUs (AMD EPYC).", "Together these used 57 vCPU-minutes."]}}